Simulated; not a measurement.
{"formula": "LuIr2", "space_group": "Fd-3m", "property": "a structure, formation energy and energy above competing phases from up to four learned potentials", "method": {"name": "a look by learned potentials, starting from the crystal as relaxed in r²SCAN", "program": "UPET 0.3.1; MACE 0.3.16; ASE 3.30", "run_in": "the learned potential PET-MAD", "as_run": ["Learned potentials relaxed the crystal again, with its symmetry kept, so the structure and all values here come from their relaxations and not from DFT's. They give no moments and no gap. This is PET-MAD's structure."], "in_general": "Up to four learned potentials, and not DFT, relax the crystal, its elements and its likeliest competing phases: PET-MAD 1.6 and PET-OMATPES, which learned r²SCAN, and PET-OMat and MACE-MPA-0, which learned PBE. The first that suits it gives the values. None has dispersion or tells magnetic orders apart. For nine in ten dense, nonmagnetic crystals, volume was within 1% of r²SCAN's, and energy above competing phases within 25 meV per atom. ASE relaxes each structure, and our own scripts compare their energies. A gas is taken as a solid, with a fixed correction to r²SCAN's gas in the potentials that learned that functional."}, "notes": ["potential | learned from | space group | volume (Å³ per atom) | formation energy (eV per atom) | height above the lowest mixture (meV per atom) | height above the formula's lowest other listed structure (meV per atom)", "Fixed settings of the potentials' relaxations of a crystal and its competing phases, unless a run says otherwise: BFGS moves the atoms and the cell together, in steps of up to 0.15 Å, until the forces are under 0.003 eV/Å or ten energies in a row lie within 0.04 meV per atom. It stops after 300 steps, or fewer in a cell of over 20 atoms, and has then settled only if its energy moved by under 2 meV per atom in the last fifth of those steps."], "values": {"volume_in_a_learned_potential_at_its_own_relaxed_structure_in_Å³_per_atom": 17.23, "formation_energy_in_a_learned_potential_at_its_own_relaxed_structures_in_eV_per_atom": -0.85, "energy_above_competing_phases_in_a_learned_potential_at_its_own_relaxed_structures_in_meV_per_atom": -107}, "structure": {"origin_choice": 2, "cell": {"a": 7.463}, "sites": [["Lu", "8a", 0.125, 0.125, 0.125], ["Ir", "16d", 0.5, 0.5, 0.5]], "relaxed_in": "r²SCAN", "starting_structure": "a measured one from the Crystallography Open Database"}, "notes_on_the_results": {"notes": ["Learned potentials relaxed the crystal again, with its symmetry kept, so the structure and all values here come from their relaxations and not from DFT's. They give no moments and no gap. This is PET-MAD's structure.", "Relaxed LuIr₂: space group Fd-3m, 6 atoms in the primitive cell, 17.23 Å³ per atom, 17.98 g/cm³", "{\"group\": \"Fd-3m\", \"origin\": 2, \"cell\": {\"a\": 7.45}, \"sites\": [[\"Lu\", \"8a\", 0.125, 0.125, 0.125], [\"Ir\", \"16d\", 0.5, 0.5, 0.5]]}", "Neighbours: Lu has 12 Ir at 3.09 Å and 4 Lu at 3.23 Å. Ir has 6 Ir at 2.63 Å and 6 Lu at 3.09 Å [icosahedron].", "PET-MAD | r²SCAN | Fd-3m | 17.23 | −0.850 | −107 | −22", "PET-OMATPES | r²SCAN | Fd-3m | 17.36 | −0.908 | −99 | 15", "PET-OMat | PBE | Fd-3m | 17.64 | −0.835 | −116 | 12", "MACE-MPA-0 | PBE | Fd-3m | 17.66 | −0.838 | −114 | 10", "Each potential's energies are on its own scale. It relaxed the elements too, and the listed phases that were likeliest to compete: 4 compounds of other formulas and one other structure of this formula. In PET-MAD the energy above these competing phases is −107 meV per atom, which is the height above the mixture.", "In PET-MAD, the lowest mixture is 67% LuIr₃ (structure by analogy, space group Pm-3m) and 33% LuIr (from the Materials Project, space group Pm-3m), by atoms. In PET-OMATPES, PET-OMat and MACE-MPA-0, it is 67% LuIr₃ (structure by analogy, space group P6_3/mmc) and 33% LuIr (from the Materials Project, space group Pm-3m), by atoms. In each potential, the formula's lowest other listed structure is LuIr₂ (from OQMD, space group P6_3/mmc).", "Relaxing the crystal took 2 steps in PET-MAD, 2 steps in PET-OMATPES (from PET-MAD's result), 3 steps in PET-OMat and 3 steps in MACE-MPA-0."]}, "run_times": {"this_calculation": ["The learned potentials MACE-MPA-0, PET-MAD, PET-OMat and PET-OMATPES, relaxation in each, 10 runs: from 12 s (6 atoms) to 32 s (12 atoms) on 4 vCPUs, summing to 3.6 min."]}}